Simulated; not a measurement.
{"formula": "CaAuGa4", "space_group": "Cmcm", "property": "electric field gradients and quadrupole couplings", "method": {"name": "r²SCAN", "program": "dft", "known_error": "These runs use's own PAW data, which differ from the ground state's."}, "notes": ["The gradients are for atoms at rest. Vzz is the tensor's principal value of largest size. A coupling is the size of eQVzz/h, for the isotope's tabulated quadrupole moment Q (Stone, IAEA, INDC(NDS)-0833, 2021). A site's number counts its element's sites in the structure's order.", "Spin–orbit coupling is left out, which can move the gradients at and beside Au. In our tests it moved some heavy elements' by next to nothing, and Bi's in Bi₂Se₃ by over half."], "caution": "Some of these results are doubtful; see the notes after them.", "values": {"sites": {"Ca": {"Vzz_1e21_V_per_m2": 1.87, "asymmetry": 0.28, "isotope": "43Ca", "quadrupole_coupling_size_MHz": 1.85, "highest_NQR_line_MHz": 0.393}, "Au": {"Vzz_1e21_V_per_m2": 4.62, "asymmetry": 0.09, "Vzz_axis": "along c", "isotope": "197Au", "quadrupole_coupling_size_MHz": 61.1, "highest_NQR_line_MHz": 30.6}, "Ga1": {"Vzz_1e21_V_per_m2": -6.85, "asymmetry": 0.6, "isotope": "69Ga", "quadrupole_coupling_size_MHz": 28.3, "highest_NQR_line_MHz": 15.0}, "Ga2": {"Vzz_1e21_V_per_m2": -6.5, "asymmetry": 0.21, "isotope": "69Ga", "quadrupole_coupling_size_MHz": 26.9, "highest_NQR_line_MHz": 13.5}, "Ga3": {"Vzz_1e21_V_per_m2": -3.55, "asymmetry": 0.27, "isotope": "69Ga", "quadrupole_coupling_size_MHz": 14.7, "highest_NQR_line_MHz": 7.42}}}, "structure": {"cell": {"a": 4.317, "b": 15.527, "c": 6.864}, "sites": [["Ca", "4c", 0, 0.3717, 0.25], ["Au", "4c", 0, 0.7217, 0.25], ["Ga", "4a", 0, 0, 0], ["Ga", "4c", 0, 0.5565, 0.25], ["Ga", "8f", 0, 0.1715, 0.0509]], "relaxed_in": "r²SCAN", "starting_structure": "a calculated one from the Alexandria database"}, "ground_state": {"method": "r²SCAN", "program": "dft", "energy_above_hull_meV_per_atom": 70, "magnetic_order": "none"}, "notes_on_the_results": {"notes": ["At Au, a coarser mesh of k-points changes the gradient by 9%.", "By Löwdin's projections in the DFT code, Au's d orbitals hold 9.50 electrons, and dxy + dx²−y² − (dxz + dyz)/2 − dz² is −0.02, with z along the axis of Vzz. These counts move charge from anions to cations, so they compare only between sites with like neighbours, and to about 0.03 electron. A positive imbalance makes Vzz more positive, but uneven p orbitals, which aren't counted, often outweigh it.", "The gradient at Au is less sure than the known error says. Those of linear gold(I) were 11 to 38% too small, and those of square-planar gold(III) up to 1.9 mm/s off, most of all where the measured one is near zero.", "At Ca, Ga1, Ga2 and Ga3, a coarser mesh of k-points may change the gradient by up to a quarter, or by 0.04 × 10²¹ V/m² where it is small."]}, "run_times": {"this_property": ["r²SCAN single point with electric field gradients (12 atoms, 800 k-points): 73 s on 4 vCPUs (Intel Xeon).", "r²SCAN single point with electric field gradients on a coarser k-mesh as a check (12 atoms, 384 k-points): 32 s on 4 vCPUs (Intel Xeon).", "r²SCAN single point (12 atoms, 384 k-points): 45 s on 4 vCPUs (AMD EPYC).", "Together these used 10 vCPU-minutes."]}}